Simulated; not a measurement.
{"formula": "VRhP", "space_group": "P-62m", "property": "magnetic ground state among collinear orders", "method": {"name": "r²SCAN", "program": "dft", "known_error": "On metals of V to Ni other than oxides and halides in our tests, it told rightly whether a magnet has a net moment or is an antiferromagnet in 82 of 96, made strong magnets' net moments 14% too large on average, and gave moments to 13 of 22 that have no magnetic order. Its competing phases and elements may have used any of our builds. Put on one zero, their energies agreed within 0.13 meV per atom in nine of ten, but about one magnetic run in fifty ended in another state."}, "notes": ["The moments are spins alone, and a site's is that within a sphere whose radius is about 0.4 of its atom's shortest bond.", "Plain r²SCAN's moments in the antiferromagnetic metals that we tested were about right where the measured ones are large, but 1 to 2 μB too high where those are about 2 μB or less. Plain r²SCAN also gives moments, small or large, to many metals that have no magnetic order.", "r²SCAN's large moments on V made several metals' volumes over 5% too large in our tests."], "caution": "Some of these results are doubtful; see the notes after them.", "values": {"magnetic_order": "antiferromagnetic", "kind_of_order_is_decided_in_this_method": true, "net_moment_μB_per_formula_unit": 0.0, "site_moments_μB": {"V": [1.63, -1.63, 1.56, -1.56]}, "list_of_orders": [{"order": "the ground state's order (spins opposed in 2/3 of the V–V pairs at 3.19 Å, all at 3.70 Å, none at 4.29 Å and 2/3 at 6.08 Å)", "energy_meV_per_magnetic_atom": -77}, {"order": "spins opposed in 2/3 of the V–V pairs at 3.19 Å, none at 3.70 Å, 2/3 at 4.29 Å and none at 6.08 Å", "energy_meV_per_magnetic_atom": -67}, {"order": "spins opposed in 2/3 of the V–V pairs at 3.19 Å, all at 3.70 Å, 2/3 at 4.29 Å and none at 6.08 Å", "energy_meV_per_magnetic_atom": -64}, {"order": "spins opposed in 2/3 of the V–V pairs at 3.19 Å, none at 3.70 Å, 2/3 at 4.29 Å and 2/3 at 6.08 Å", "energy_meV_per_magnetic_atom": -58}, {"order": "parallel spins (1.1 μB on V)", "energy_meV_per_magnetic_atom": 0}]}, "structure": {"cell": {"a": 6.116, "c": 3.686}, "sites": [["V", "3f", 0.4082, 0, 0], ["Rh", "3g", 0.7401, 0, 0.5], ["P", "1a", 0, 0, 0], ["P", "2d", "1/3", "2/3", 0.5]], "relaxed_in": "r²SCAN", "starting_structure": "a calculated one from the Open Quantum Materials Database"}, "ground_state": {"method": "r²SCAN", "program": "dft", "energy_above_hull_meV_per_atom": 35}, "notes_on_the_results": {"notes": ["By their coarse meshes of k-points, the list's energies can be several meV off.", "The crystal lies 35 meV per atom above another structure of this formula, one built by analogy with a form of NbRhP, in space group Pnma.", "Spins are opposed in 2/3 of the V–V pairs at 3.21 Å and in all at 3.69 Å.", "This is the lowest state found from 11 collinear starts. The list's distances and energies, per V, are from rougher runs with fewer k-points, on the structure relaxed from parallel spins. With the two compared states relaxed and with the full k-points, this state lies 83 meV per V below parallel spins. The list leaves out further states, from −58 up.", "By our own fit to the orders' energies, the V–V pairs at 3.19 Å favour opposed spins, yet this order has 1/3 of them parallel. So a non-collinear order, which this search leaves out, is likely to be lower.", "In its magnetic order, a distortion shifts atoms by up to 0.02 Å, which is averaged out in the structure that is given.", "The ground state's bands, in r²SCAN, touch or overlap only slightly, and that functional can close a real gap."]}}